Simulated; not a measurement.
{"title": "C₂H₅* + H* → C₂H₆(g), at two bonded surface atoms (Al–C₂H₅ and N–H) on AlN(11-20)", "sort": "recombinative desorption", "process": "epitaxy on AlN from the vapour, or its doping, pretreatment or contamination", "equation": "C₂H₅* + H* → C₂H₆(g)", "surface": "AlN(11-20): the unreconstructed a-plane. It is clean but for the reacting site. The site is two bonded surface atoms (Al and N), of which the first bears C₂H₅ and the second H. In the equation, * marks a group on the surface.", "series": [{"series": "recombinative desorption, as the reaction changes (crystal: AlN; face: (11-20); cover of the other sites: none; site: two bonded surface atoms)", "what_changes": "the reaction", "here": "C₂H₅* + H* → C₂H₆(g), at two bonded surface atoms (Al–C₂H₅ and N–H)"}, {"series": "recombinative desorption, as the face changes (reaction: C₂H₅* + H* → C₂H₆(g); crystal: AlN; cover of the other sites: none; at two bonded surface atoms (Al–C₂H₅ and N–H))", "what_changes": "the face", "here": "(11-20)"}, {"series": "recombinative desorption, as the crystal changes (reaction: C₂H₅* + H* → C₂H₆(g); face: (11-20); cover of the other sites: none; site: two bonded surface atoms)", "what_changes": "the crystal", "here": "AlN, at two bonded surface atoms (Al–C₂H₅ and N–H)"}], "method": {"slab": "The slab has 5 atomic layers, and was built at the bulk's r²SCAN+rVV10 lattice constants. Its lowest layer is held, as is the underside's ending of H. The top's reconstruction and cover were chosen, and weren't tested against others. For this record DFT relaxed all but the 32 held atoms of the slab's 104 (Al₄₀C₂H₂₂N₄₀), in a periodic cell of 10.75 by 9.95 Å at 90° (1.07 nm²) that is 25 Å high. Any DFT that went into making the slab beforehand, as for its lattice constants, was done in our DFT code, another plane-wave PAW code.", "dft": "Plane-wave PAW DFT in VASP 6.6.1, with a cutoff of 500 eV, a 2×2 mesh of k-points shifted from Γ by 0.5 and 0.5 of a step, Gaussian smearing of 0.02 eV and a dipole correction. Each gas is one molecule in a box, at the same cutoff. The PAW datasets are VASP's Al, C_GW_new, H_GW and N_GW_new, whose projectors are applied in real space on slabs. Structures were converged on r²SCAN+rVV10's own forces, to 0.03 eV/Å unless a doubt says otherwise, by our optimiser, in which a learned potential only chooses the next point. Each energy is then a single point from a fresh start, with its total moment held at a whole number. Where a closed shell on a slab had orbitals that polarise easily, or a narrow gap, a start with opposed moments was tried too, and a triplet if that won, if the gap was narrow or, in r²SCAN+rVV10, if one atom had filled and empty levels close together. A molecule with a small gap was tried at other total moments. Other methods began from r²SCAN+rVV10's moments, and on a slab kept an open shell's total. The lowest state is given, and that search can miss a lower one. The values in HSE06-D3(BJ), rev-vdW-DF2 and RPBE are such single points on r²SCAN+rVV10's structures, and not those methods' own minima or saddles. RPBE has no dispersion term, so can put a state that dispersion binds, as it does a large adsorbed molecule, far too high. Short launches in RPBE start each run, seed its spins, and print the charges of r²SCAN+rVV10's orbitals, which they then hold still. Their energies and forces, of which VASP can warn, aren't used.", "search": "Paths were searched with the potential PET-MAD (PET-MAD-S 1.6, learned from r²SCAN without spin), with D3(BJ) added. From 1 choice of reacting atoms it relaxed 102 poses with the bonds half made, tried to climb from 8 of them to saddles, and drove the bonds from 10 other starts, and found 18 paths, repeats included. 4 of the lowest paths were then tried in DFT. The record gives one that runs downhill from the gas if there is one, and otherwise the lowest, preferring those without side reactions. Each saddle has a negative curvature in DFT, and was followed down on both sides. A lower path, or another reaction altogether, may exist.", "zero_point_terms": "They are harmonic, from the vibrations of 14 atoms at and around the reacting bonds, with all the others held. Each is for r²SCAN+rVV10's own states, and needn't suit a method whose value is between others. DFT's are from central differences of 0.03 Å, which soften the turning of an X–H, so that a free H₂'s or HF's reads up to about 200i cm⁻¹. "}, "known_errors": ["This sort of step missed our check against measurements. Against 6 measured barriers to the desorption of H₂ from Si, Ge and diamond, and of HCl and HBr from Ge, with zero-point terms added and the lowest of our mechanisms for each, r²SCAN+rVV10 was off by 0.33 eV on average (15% of their mean size), and too high in 4. On the same structures the error was 0.34 eV (15%) in HSE06-D3(BJ), 0.43 eV (19%) in rev-vdW-DF2, 0.49 eV (21%) in RPBE. Of 8 differences over 0.3 eV between those cases, r²SCAN+rVV10 had the right sign in 8, and was off by 0.63 eV (39%) on average. Most of the references rest on desorption peaks with an assumed prefactor, and are uncertain by about 15%. The largest misses, on diamond, are each for one mechanism. These checks, and any counts of repeated searches, are from calculations in our DFT code, another code. On our DFT code's structures for 81 cases, VASP's barriers and energies differed from that code's by a mean 0.016 eV in r²SCAN+rVV10 (1.4% of their mean size), by 0.009 eV or less in HSE06-D3(BJ) and RPBE (under 1%), and by 0.031 eV in rev-vdW-DF2 (3%). In the 38 quickest of 64 cases that were repeated whole, r²SCAN+rVV10's values differed by a median 0.013 eV (1%). But three of those searches ended with another path or site, and had values up to fourfold, or 1.5 eV, apart.", "In 94 random steps of this kind, a second search with two to four times the tries found a path more than 0.1 eV lower, or one with no barrier, in 6, where barriers averaged 1.0 eV. Six slower ones hadn't ended, and neither search can find a mechanism that wasn't among its routes.", "In our DFT code, a finer k-mesh moved barriers and reaction energies by under 0.01 eV on average (under 1%), and by 0.17 eV at most.", "Energies are electronic ones, extrapolated to no smearing, with no zero-point, thermal or entropy terms and no spin–orbit coupling. They hold for this slab and coverage, and the slab's size wasn't varied for this case."], "reacting_bonds": {"site_and_mechanism": "the two groups join and leave", "bonds_to_form": ["C98–H97"], "bonds_to_break": ["Al10–C98", "N7–H97"]}, "outcome": "One saddle was found on the path. After that the atoms had to be dragged into the product's bonding, and fell out of it when they were let go, so the path's end is no minimum.", "values": [{"quantity": "barrier", "definition": "The energy of the saddle less that of the surface before the step.", "eV": {"r²SCAN+rVV10": 1.53, "HSE06-D3(BJ)": 1.61, "rev-vdW-DF2": 1.51, "RPBE": 1.45}, "agreement": "The slab's 3 methods with dispersion span 0.10 eV, or 7% of r²SCAN+rVV10's value.", "zero_point_term_to_add_eV": {"r²SCAN+rVV10": -0.1}}, {"quantity": "reaction energy", "definition": "The energy of the products apart less that of the surface before the step. It's negative where the step releases energy. The surface after is the lowest of 2 relaxed forms.", "eV": {"r²SCAN+rVV10": 0.7, "HSE06-D3(BJ)": 0.8, "rev-vdW-DF2": 0.62, "RPBE": 0.0}, "agreement": "The slab's 3 methods with dispersion agree on the sign, and span 0.18 eV, or 26% of r²SCAN+rVV10's value.", "zero_point_term_to_add_eV": {"r²SCAN+rVV10": 0.0}}], "rate_constants": {"about": "log₁₀ of rates in s⁻¹ over one saddle at one site, by harmonic transition-state theory. Each takes its method's energies, and r²SCAN+rVV10's quantum vibrations of the atoms that the zero-point terms cover, with those under 50 cm⁻¹ raised to that. The spread is that of the methods with dispersion. It isn't the whole error, since tunnelling, other paths, anharmonic motion and the other atoms' entropy are left out. None is given where a barrier is too low for the theory, or from a molecule that the method binds by under 3kT. They haven't been checked against measurements, and aren't rates of growth or etching.", "tables": [{"of": "From the surface before the step over the saddle.", "rates": [{"celsius": 1100, "log10_per_second": {"r²SCAN+rVV10": 7.8, "HSE06-D3(BJ)": 7.6, "rev-vdW-DF2": 7.9, "RPBE": 8.1}, "spread_in_decades": 0.3}, {"celsius": 1350, "log10_per_second": {"r²SCAN+rVV10": 8.7, "HSE06-D3(BJ)": 8.4, "rev-vdW-DF2": 8.7, "RPBE": 8.9}, "spread_in_decades": 0.3}, {"celsius": 1600, "log10_per_second": {"r²SCAN+rVV10": 9.3, "HSE06-D3(BJ)": 9.1, "rev-vdW-DF2": 9.3, "RPBE": 9.5}, "spread_in_decades": 0.2}]}]}, "notes": ["Where two minima follow each other on the path, the saddle between them wasn't located. They can differ in conformation or in bonding.", "HSE06-D3(BJ)'s exact exchange is on VASP's coarser grid (PRECFOCK = Fast). "], "states": {"about": "All of these are r²SCAN+rVV10's, unless a key names another method. An atom's number is its place in the cell, and a bonded neighbour is any atom within about 1.3 times the sum of the covalent radii, which at a saddle can be a mere contact. Energies count from the surface before the step, with any arriving gas far away. An imaginary wavenumber is from DFT's curvature along a direction that the optimiser's model gave, so its size is roughly a lower limit. A slab's gap and edges are those of the whole thin slab at its k-points, surface states and underside included, so they aren't the material's own. Those points omit Γ, so they can overstate even the slab's gap, and serve only to compare states. Where a molecule has no bound empty level, its LUMO is a state of its box. The dipole is the whole cell's, and is positive where its positive end is on top. Bader's charges are from VASP's smooth valence density, in basins that critic2 found, and in tests lay up to 0.23 e from those of our DFT code (about 6% of Si's, and 10% of H's). ", "in_order": [{"state": "the surface before the step", "is": "a minimum", "energy_eV": 0.0, "lengths_Å": {"C98–H97": 3.24, "Al10–C98": 1.98, "N7–H97": 1.02}, "bonded_neighbours_Å": {"N7": "H97 1.02, Al5 1.85, Al25 1.92, Al10 2.00", "Al10": "N12 1.83, N24 1.94, N7 2.00, C98 1.98", "H97": "N7 1.02", "C98": "H104 1.10, H103 1.10, C99 1.53, Al10 1.98"}, "bader_charges_e": {"N7": -2.04, "Al10": 2.37, "H97": 0.42, "C98": -0.54}, "gap_eV": {"r²SCAN+rVV10": 3.28, "HSE06-D3(BJ)": 4.04}, "band_edges_from_the_vacuum_eV": {"r²SCAN+rVV10": {"highest_filled": -5.6, "lowest_empty": -2.32}, "HSE06-D3(BJ)": {"highest_filled": -6.12, "lowest_empty": -2.08}}, "dipole_e_Å": 0.69}, {"state": "the path's start", "is": "a minimum", "energy_eV": 0.02, "lengths_Å": {"C98–H97": 3.19, "Al10–C98": 1.97, "N7–H97": 1.02}}, {"state": "the saddle", "is": "a saddle", "energy_eV": 1.53, "lengths_Å": {"C98–H97": 1.48, "Al10–C98": 2.11, "N7–H97": 1.33}, "angles_deg": {"Al10–C98–H97": 54, "N7–H97–C98": 157}, "imaginary_wavenumber_per_cm": 1465, "bonded_neighbours_Å": {"N7": "H97 1.33, Al5 1.81, Al25 1.87, Al10 1.92", "Al10": "H97 1.72, N12 1.80, N24 1.88, N7 1.92, C98 2.11", "H97": "N7 1.33, Al10 1.72", "C98": "H103 1.10, H104 1.11, C99 1.53, Al10 2.11"}, "bader_charges_e": {"N7": -2.18, "Al10": 2.39, "H97": 0.32, "C98": -0.55}, "gap_eV": {"r²SCAN+rVV10": 3.74, "HSE06-D3(BJ)": 4.49}, "dipole_e_Å": 0.81}, {"state": "intermediate 1", "is": "a minimum", "energy_eV": 0.23, "lengths_Å": {"C98–H97": 1.1, "Al10–C98": 2.54, "N7–H97": 2.74}}, {"state": "the path's end", "is": "no minimum, but the point to which the atoms were dragged", "energy_eV": 0.56, "lengths_Å": {"C98–H97": 1.09, "Al10–C98": 4.04, "N7–H97": 4.01}}, {"state": "the surface after the step", "is": "a minimum", "bonded_neighbours_Å": {"N7": "Al5 1.78, Al10 1.79, Al25 1.85", "Al10": "N12 1.78, N7 1.79, N24 1.85"}, "bader_charges_e": {"N7": -2.34, "Al10": 2.34}, "gap_eV": {"r²SCAN+rVV10": 4.03, "HSE06-D3(BJ)": 4.74}, "band_edges_from_the_vacuum_eV": {"r²SCAN+rVV10": {"highest_filled": -6.06, "lowest_empty": -2.03}, "HSE06-D3(BJ)": {"highest_filled": -6.55, "lowest_empty": -1.8}}, "dipole_e_Å": 0.78}, {"state": "the leaving gas", "is": "a molecule of C₂H₆", "lengths_Å": {"C98–H97": 1.09}, "bonded_neighbours_Å": {"H97": "C98 1.09", "C98": "H104 1.09, H103 1.09, H97 1.09, C99 1.52"}, "bader_charges_e": {"H97": -0.04, "C98": 0.12}, "homo_lumo_gap_eV": {"r²SCAN+rVV10": 8.31, "HSE06-D3(BJ)": 8.74}}]}, "structures": {"about": "Positions in Å of the reacting groups and the atoms that hold them, with the vacuum along +z. The slab is periodic in its plane, so two bonded atoms may be printed a cell apart. The minima and saddles are r²SCAN+rVV10's.", "the path's start": "Al5 4.66 2.52 13.30; N7 4.48 4.35 13.50; Al10 6.36 5.04 13.64; N12 6.24 6.86 13.46; N24 7.14 4.39 12.00; Al25 3.57 5.01 11.95; H97 4.04 4.63 14.37; C98 7.06 4.46 15.40; C99 5.97 4.45 16.47; H100 6.35 4.26 17.48; H101 5.42 5.40 16.52; H102 5.22 3.66 16.29; H103 7.53 3.47 15.35; H104 7.85 5.16 15.69", "the saddle": "Al5 4.63 2.55 13.28; N7 4.47 4.33 13.51; Al10 6.24 5.06 13.48; N12 6.26 6.86 13.45; N24 7.16 4.39 11.99; Al25 3.57 4.99 12.01; H97 5.15 4.43 14.65; C98 6.35 4.51 15.51; C99 6.05 5.58 16.56; H100 6.58 5.41 17.50; H101 6.32 6.57 16.20; H102 4.98 5.60 16.80; H103 6.16 3.50 15.88; H104 7.45 4.48 15.31", "the surface after the step": "Al5 4.64 2.59 13.32; N7 4.48 4.36 13.48; Al10 6.11 5.08 13.32; N12 6.27 6.85 13.48; N24 7.17 4.39 11.96; Al25 3.57 4.98 11.99"}, "run_times": ["relaxations with the learned potential PET-MAD and D3(BJ) (104 atoms): 82 s on 8 vCPUs (AMD EPYC).", "search for the step's paths with the learned potential PET-MAD and D3(BJ) (104 atoms): 787 s on 16 vCPUs (AMD EPYC).", "r²SCAN+rVV10 relaxation in VASP, with the learned potential PET-MAD choosing the steps, 3 runs (96 to 104 atoms): 270 to 398 s each on 32 vCPUs (AMD EPYC).", "r²SCAN+rVV10 single point in VASP, after a rough start in RPBE, 8 runs (96 to 104 atoms): 227 to 886 s each on 32 vCPUs (AMD EPYC, Intel Xeon).", "r²SCAN+rVV10 search for saddles and their ends in VASP, with the learned potential PET-MAD choosing the steps (104 atoms): 6,182 s on 32 vCPUs (Intel Xeon).", "r²SCAN+rVV10 relaxation of a molecule in VASP, with the learned potential PET-MAD choosing the steps (8 atoms): 101 s on 8 vCPUs (AMD EPYC).", "r²SCAN+rVV10 single point of a molecule in VASP, after a rough start in RPBE (8 atoms): 115 s on 8 vCPUs (AMD EPYC).", "rev-vdW-DF2 single point of a molecule in VASP, after a rough start in RPBE (8 atoms): 44 s on 8 vCPUs (AMD EPYC).", "RPBE single point of a molecule in VASP, after a rough start in RPBE (8 atoms): 21 s on 8 vCPUs (AMD EPYC).", "HSE06-D3(BJ) single point of a molecule in VASP, after a rough start in RPBE (8 atoms): 36 s on 8 vCPUs (AMD EPYC).", "rev-vdW-DF2 single point in VASP, after a rough start in RPBE, 3 runs (96 to 104 atoms): 242 to 278 s each on 16 vCPUs (AMD EPYC, Intel Xeon).", "RPBE single point in VASP, after a rough start in RPBE, 3 runs (96 to 104 atoms): 174 to 214 s each on 16 vCPUs (AMD EPYC, Intel Xeon).", "HSE06-D3(BJ) single point in VASP, after a rough start in RPBE, 3 runs (96 to 104 atoms): 766 to 1,187 s each on 32 vCPUs (AMD EPYC).", "r²SCAN+rVV10 force constants by finite differences in VASP, 3 runs (96 to 104 atoms): 4,121 to 9,323 s each on 32 vCPUs (AMD EPYC, Intel Xeon).", "r²SCAN+rVV10 force constants by finite differences in VASP (8 atoms): 1,361 s on 8 vCPUs (AMD EPYC)."]}